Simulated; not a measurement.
{"formula": "Pd3Zn8", "space_group": "C2/m", "property": "optical response and colour of a metal", "method": {"name": "r²SCAN", "program": "dft", "known_error": "In our tests on 21 metals, its reflectance near 633 nm missed the measured one by 4 percentage points in the median, but by 19 to 28 in copper, TiN and AuAl₂, and in an earlier test by 38 in VN."}, "notes": ["The spectrum is that of independent particles, without local fields or spin–orbit coupling. The free electrons' damping isn't calculated, but taken as 0.1 eV. The transitions between bands are smeared by 0.1 eV, and their lifetimes, which would smooth peaks and dips, are left out.", "A reflectance is a flat surface's at normal incidence, and the colour is that of its mirror reflection in daylight. They and ε are means over polarisations. The film is free-standing and has that mean ε, and the sunlight is AM1.5G. The sphere is far smaller than the wavelength, and a value for a range is a mean over photon energy.", "The lowest plasmon is taken as the first energy at which ε₁ rises through zero with an ε₂ under 2, or under 5 if that zero is sharp. The strongest peak of energy loss can lie far higher. Over 8 eV ε₁ often grazes zero, so the plasmon can be many eV wide, and another zero could have counted. Its energy hasn't been tested against measurement."], "structure": {"cell": {"a": 8.811, "b": 3.747, "c": 9.478, "beta": 102.13}, "sites": [["Pd", "2a", 0, 0, 0], ["Pd", "4i", 0.0988, 0, 0.6446], ["Zn", "4i", 0.1788, 0, 0.2747], ["Zn", "4i", 0.2732, 0, 0.9094], ["Zn", "4i", 0.3684, 0, 0.5437], ["Zn", "4i", 0.454, 0, 0.1795]], "relaxed_in": "r²SCAN", "starting_structure": "a calculated one from the Alexandria database"}, "values": {"unscreened_plasma_energy_of_free_electrons_eV": 6.6, "least_unscreened_plasma_energy_over_polarisations_eV": 5.31, "polarisation_of_plasmon_and_onset": "in the direction in which the crystal conducts best", "lowest_plasmon_eV": 13.72, "interband_onset_eV": null, "reflectance_percent": {"450 nm": 54, "550 nm": 60, "633 nm": 67, "650 nm": 68}, "permittivity_at_633_nm": {"ε1": -10, "ε2": 15}, "interband_ε2": {"0.5 eV": 85, "0.75 eV": 56, "1 eV": 28, "1.25 eV": 17, "1.5 eV": 16, "2 eV": 14, "3 eV": 11, "5 eV": 6.4}, "plasmonic_quality_−ε1/ε2_at_633_nm": 0.68, "colour_CIELAB": {"L*": 82, "a*": 2, "b*": 6, "C*": 7}, "sunlight_absorbed_by_an_opaque_piece_percent": 29, "daylight_through_a_10_nm_film_percent": 29, "width_of_hyperbolic_range_eV": 0.0, "absorption_of_a_small_sphere_in_water_um2_per_um3": {"400 to 700 nm": 20, "700 to 1350 nm": 3.6}, "mean_interband_ε2_from_800_to_2500_nm": 36}, "ground_state": {"method": "r²SCAN", "program": "dft", "energy_above_hull_meV_per_atom": 7, "magnetic_order": "none"}, "notes_on_the_results": {"notes": ["The free electrons' plasma energy is 6.60 eV (7.3 along b, 7.0 at 31° from c and 5.3 at 43° from a). The plasmon is given for light polarised in the direction in which the crystal conducts best. With the transitions between bands, the lowest plasmon lies at 13.72 eV, where that polarisation's ε₁ rises through zero and ε₂, with the free electrons' part, is 1.4.", "For light polarised in the direction in which the crystal conducts best, the ε₂ of the transitions between bands is already over 1 at 0.3 eV, the lowest energy that is looked at, so no onset is given. A clear window, in which it stays under 1 just above the plasmon, is looked for only where the plasmon lies under 5 eV.", "At 633 nm, depending on the polarisation, the reflectance runs from 64 to 71%, a contrast of 7 points.", "The absorption of a small sphere of it in water has no strong, clear peak between 0.5 and 5 eV, but rises to 87 μm² per μm³ by 5 eV. The sphere's plasmon needs ε₁ near −3.5 and a small ε₂."]}, "run_times": {"this_property": ["r²SCAN single point with independent-particle optics (11 atoms, 450 k-points, 225-point k-mesh for the optics, 140 bands, k·p interpolation between the k-points): 49 s on 16 vCPUs (AMD EPYC)."]}}